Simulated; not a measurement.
{"formula": "Ca2NiWO6", "space_group": "C2/m", "property": "magnetic ordering temperature, exchange couplings and magnons", "method": {"name": "r²SCAN+U (U = 2.4 eV on Ni and 3 eV on W) fit to collinear orders' energies, with a classical Monte Carlo", "program": "The DFT code and UppASD 6.0.2", "known_error": "On oxides and fluorides with a U it was mostly too low, and came within a quarter of the measured ordering temperature for 7 of 9 in our first test but only 1 of 11 in a second, where it gave 0.1 to 2 times the measured one, and it was far too high for a ferromagnetic iodide."}, "notes": ["The couplings are from the energies of collinear orders, with the relaxed crystal held. 18 runs were made, in cells of up to 40 atoms. The k-meshes have 18 to 60 points.", "The magnons are from linear spin-wave theory without anisotropy.", "The Curie–Weiss temperature is much rougher than an ordering temperature, and can have the wrong sign where couplings compete.", "A coupling's neighbours are the number of such pairs that an atom of its first site has, on average.", "With the same couplings, quantum spins S would have mean-field and Curie–Weiss temperatures (S + 1)/S times as large as these classical ones.", "With a U the couplings and magnons may still be too strong. Classical spins order too low, which can hide that in the temperature.", "The values leave out spin–orbit coupling.", "The remaining notes are on the crystal's structure and ground state.", "In our tests on oxides of divalent Mn or Ni, the gap in r²SCAN with a U was mostly too narrow, by up to 1.8 eV.", "r²SCAN+U can choose the wrong magnetic order, or give one to a crystal that really has none."], "values": {"neel_temperature_K": 32, "mean_field_temperature_K": 41, "curie_weiss_temperature_K": -47, "model_keeps_the_order": true, "magnon_bandwidth_meV": 11, "fastest_magnon_speed_km_per_s": 7.7, "mean_spins_with_what_they_induce_μB": {"Ni": 2.0}, "chief_couplings": [{"pair": "Ni–Ni", "distance_Å": 5.47, "neighbours": 4, "spins": "opposed", "J_meV": -0.3}, {"pair": "Ni–Ni", "distance_Å": 5.47, "neighbours": 4, "spins": "parallel", "J_meV": -0.24}, {"pair": "Ni–Ni", "distance_Å": 5.47, "neighbours": 2, "spins": "opposed", "J_meV": -0.14}, {"pair": "Ni–Ni", "distance_Å": 5.47, "neighbours": 2, "spins": "parallel", "J_meV": 0.04}, {"pair": "Ni–Ni", "distance_Å": 7.71, "neighbours": 2, "spins": "opposed", "J_meV": -1.49}, {"pair": "Ni–Ni", "distance_Å": 7.75, "neighbours": 4, "spins": "opposed", "J_meV": -1.73}]}, "measured": ["Measured on Ca2NiWO6 (P21/c): Néel temperature 52.5 K (by magnetic susceptibility, on a polycrystal)."], "structure": {"cell": {"a": 9.445, "b": 5.47, "c": 5.484, "beta": 125.32}, "sites": [["Ca", "4i", 0.2505, 0, 0.7336], ["Ni", "2a", 0, 0, 0], ["W", "2d", 0, 0.5, 0.5], ["O", "4i", 0.2615, 0, 0.1647], ["O", "8j", 0.0529, 0.256, 0.3132]], "relaxed_in": "r²SCAN+U (U = 2.4 eV on Ni and 3 eV on W)", "starting_structure": "a calculated one from the Alexandria database"}, "ground_state": {"method": "r²SCAN+U", "program": "dft", "energy_above_hull_meV_per_atom": 21, "magnetic_order": "antiferromagnetic"}, "notes_on_the_results": {"notes": ["They are fitted to E = −Σ J e·e over pairs of unit vectors, so a positive J favours parallel spins. There are 6 couplings, out to 7.7 Å, which take in those of longer bonds. The fit misses the energies by 0.02 meV per spin, where those energies span 11 meV per spin.", "All of one atom's couplings add up to: Ni +10.5 meV. In such a sum each counts as positive where it favours this order. In the model, parallel spins lie 11 meV per spin above this order, with the structure held.", "In the model this order is stable against every small turn, so no spiral, canting or other order lies lower.", "The remaining notes are on the crystal's structure and ground state.", "The crystal lies 21 meV per atom above another structure of this formula, a measured one (COD 7222333) in space group P2_1/c."]}, "run_times": {"this_property": ["r²SCAN+U single point, 6 runs (20 atoms, spin-polarised): from 25 s to 37 s (both of those: 48 k-points) on 4 vCPUs (Intel Xeon), summing to 3.0 min.", "r²SCAN+U single point, 12 runs (spin-polarised): from 6 s (20 atoms, 36 k-points) to 30 s (40 atoms, 24 k-points) on 16 vCPUs, summing to 2.9 min.", "UppASD, classical Heisenberg Monte Carlo temperature scan with the model's ground state and spin waves (2 spins and 18 couplings per cell, supercells of some thousands of spins): 18 s on 16 vCPUs (AMD EPYC).", "Together these used 63 vCPU-minutes."]}}